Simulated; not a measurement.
{"subject": "Diffusion of Ru in place of Si, with one Si vacancy, along the (211) twin boundary of MoSi2 (C11b)", "series": ["Vacancies, alone or with a guest, diffusing along the (211) twin boundary of MoSi2 (C11b), in which the moving element changes", "Diffusion of Ru in place of Si, with one Si vacancy, along grain boundaries of MoSi2 (C11b), in which the boundary changes"], "method": "Plane-wave PAW r²SCAN, at a cutoff of 450 eV, with no spin–orbit coupling, zero-point energy, tunnelling or entropy. The periodic cell has 162 sites and one defect, 8.4 Å from its images. Its size is fixed, as are the atoms at its second boundary, 12.9 Å away. The perfect crystal's cell has 81 sites, and meshes that are about as dense. The perfect crystal's lowest form was also relaxed in r²SCAN in a cell of 432 sites. That changes its lowest energy by -0.19 eV in r²SCAN, -0.15 eV in PBEsol and -0.17 eV in RPBE, and the segregation energies count from there. The perfect crystal's barriers are still the smaller cell's. A learned potential proposed the defect's forms and the hops between them, some of several atoms at once, within about 4.5 Å of the boundary. An optimiser of ours then relaxed on r²SCAN's forces the forms that might be lowest, and the forms and saddles of the lowest routes, aiming at 0.03 eV/Å, on 4 k-points and with a Gaussian smearing of 0.25 eV. Those runs had no spin. It passed by those of the host's hops that the potential, corrected by the case's DFT results, put about 0.3 eV or more under their route's top. Hops in which atoms pass from site to site in a ring round the cell, or that take an antisite about half its width from the rest of the defect, were left out. Each relaxed hop was traced from end to end, in steps that move no atom by more than about 1 Å, so a short one may have no points but its ends and its top. No frequencies were calculated. Each energy is a single point on 27 k-points, with a search for lower electronic states, extrapolated from a smearing of 0.15 eV. There the program solves a few k-points and interpolates to the rest, and the search's trials take a coarser mesh. The other methods are such single points on r²SCAN's deciding structures, on 27 k-points, scaled to their own volume of MoSi2: PBEsol (360 eV, lengths × 0.9978) and RPBE (360 eV, lengths × 1.0101). Lengths, charges and moments are r²SCAN's. A route is a chain of hops that carries Ru on without end, at least partly along the named direction, and its migration barrier is its highest point over that defect's lowest form. A guest and its vacancy or extra atom travel together, within about half the cell's width, so routes on which they part are left out. Of the host's atoms only Si was sent from site to site, so forms and routes with antisites weren't sought, though any that turned up count. They could raise or lower the barrier. Each migration barrier counts from the lowest state in its own cell, so where the boundary binds the mover it can have a higher one than the crystal and still carry more.", "known_errors": "In random cases without a gap, a second search, twice as hard and on another potential, changed the easiest direction's value by 0.03 eV on average (2% of the mean value), and by over 0.1 eV in 4 of 32, and the other direction's by 0.02 eV on average (1% of the mean value), and by over 0.1 eV in 3 of 32. In tests, mostly of metals' grain boundaries, a new search in a cell of about twice the area changed the easiest direction's value by 0.15 eV on average (8% of the mean value), and by over 0.1 eV in 7 of 12, and the other direction's by 0.13 eV on average (6% of the mean value), and by over 0.1 eV in 3 of 11. One ordered boundary or interface at 0 K isn't a real one, which is more disordered and has many routes. In MoSi2 and WSi2 a defect's energy can converge slowly with the cell's size. So a weak binding's sign may differ at a lower coverage. ", "lab_check": "Too few measurements could be compared to pass or fail our migration barriers in conducting compounds. The mean error of r²SCAN was 1.56 eV for 3 loosely measured activation energies of guests in films of TiN (205% of their size, with all of ours too high). Such measurements disagree widely, and a film may have open gaps between its grains.", "clean_boundary": {"method": "r²SCAN", "crystal": "C11b", "disorientation_deg": 42.11, "energy_J_m2": 1.551, "excess_volume_A": 0.22, "work_of_separation_J_m2": 3.24, "roomiest_hole_radius_A": 2.23, "roomiest_hole_radius_in_the_bulk_A": 1.73, "repeat_in_coincidence_cells": 1, "found_by": "A search of 886 trials on interatomic potentials, ranked by the learned PET-MAD, varied the grains' slide, the boundary's number of atoms and its repeat, at the crystal's composition. r²SCAN relaxed the lowest candidates, and this is the lowest of those that ended soundly, or the simplest that ties with it."}, "doubts": ["Some of these results are doubtful; see the notes after them."], "structures": {"of": "Ru in place of Si, with one Si vacancy, at the boundary, relaxed in r²SCAN", "cell_A": [[9.3072, 3.9741, 0.0], [-2.8638, 7.9482, 0.0], [0.0, 0.0, 25.7905]], "boundary_at_z_A": 12.9, "symbols": "Mo Mo Mo Mo Mo Mo Mo Mo Mo Si Si Si Si Si Si Si Si Si Si Si Si Si Si Si Si Si Si Mo Mo Mo Mo Mo Mo Mo Mo Mo Mo Mo Mo Mo Mo Mo Mo Mo Mo Mo Mo Mo Mo Mo Mo Mo Mo Mo Mo Mo Mo Mo Mo Mo Mo Mo Mo Mo Mo Mo Mo Mo Mo Mo Mo Mo Si Si Si Si Si Si Si Si Si Si Si Si Si Si Si Si Si Si Si Si Si Si Si Si Si Si Si Si Si Si Si Si Si Si Si Si Si Si Si Si Si Si Si Si Si Si Si Si Si Si Si Si Si Si Si Si Si Si Si Si Si Si Si Si Si Si Si Si Si Si Si Si Si Si Si Si Si Si Si Si Si Si Si Si Si Si Si Si Ru", "lowest_form_A": [[2.23, -1.09, 0.0], [6.46, -0.9, 1.56], [6.46, -0.9, 24.23], [4.38, 2.89, 0.0], [8.61, 3.08, 1.56], [8.61, 3.08, 24.23], [6.52, 6.86, 0.0], [10.75, 7.05, 1.56], [10.75, 7.05, 24.23], [2.42, 1.41, 0.0], [4.62, 0.12, 0.0], [4.27, -2.28, 1.23], [1.44, 0.48, 1.99], [1.44, 0.48, 23.8], [4.27, -2.28, 24.56], [4.56, 5.38, 0.0], [6.77, 4.1, 0.0], [6.42, 1.69, 1.23], [3.59, 4.45, 1.99], [3.59, 4.45, 23.8], [6.42, 1.69, 24.56], [6.71, 9.36, 0.0], [8.92, 8.07, 0.0], [8.56, 5.66, 1.23], [5.74, 8.43, 1.99], [5.74, 8.43, 23.8], [8.56, 5.66, 24.56], [3.58, -0.65, 2.95], [0.73, -0.39, 4.34], [5.02, -0.13, 5.77], [2.16, 0.13, 7.16], [6.46, 0.4, 8.58], [3.59, 0.65, 9.96], [0.66, 0.85, 11.34], [5.0, 1.11, 12.9], [0.64, 0.85, 14.45], [3.58, 0.63, 15.84], [6.45, 0.39, 17.22], [2.14, 0.12, 18.64], [5.01, -0.13, 20.03], [0.72, -0.4, 21.46], [3.57, -0.65, 22.84], [5.72, 3.32, 2.95], [2.87, 3.58, 4.34], [7.17, 3.84, 5.76], [4.3, 4.1, 7.16], [8.61, 4.36, 8.56], [5.76, 4.62, 9.95], [2.88, 4.93, 11.38], [7.05, 5.04, 12.9], [2.84, 4.93, 14.43], [5.73, 4.61, 15.82], [8.59, 4.35, 17.23], [4.29, 4.1, 18.62], [7.16, 3.84, 20.03], [2.86, 3.58, 21.45], [5.72, 3.32, 22.84], [7.87, 7.3, 2.95], [5.02, 7.55, 4.34], [9.32, 7.82, 5.76], [6.46, 8.07, 7.15], [10.76, 8.34, 8.58], [7.91, 8.58, 9.96], [5.04, 8.83, 11.34], [9.26, 8.95, 12.9], [5.02, 8.83, 14.45], [7.89, 8.57, 15.83], [10.74, 8.33, 17.21], [6.44, 8.07, 18.64], [9.31, 7.82, 20.03], [5.01, 7.55, 21.45], [7.87, 7.29, 22.84], [3.62, 1.92, 2.46], [5.71, 0.74, 3.44], [5.74, -1.79, 3.86], [2.87, 1.02, 4.85], [2.88, -1.52, 5.27], [5.02, -2.7, 6.24], [2.16, 2.71, 6.72], [4.3, 1.53, 7.69], [4.31, -1.0, 8.14], [1.46, 1.78, 9.1], [1.48, -0.74, 9.51], [3.57, -1.92, 10.49], [5.75, -0.47, 10.94], [4.62, -1.33, 12.89], [2.61, 0.25, 12.89], [5.73, -0.47, 14.86], [3.54, -1.93, 15.31], [1.46, -0.75, 16.28], [1.44, 1.78, 16.69], [4.29, -1.0, 17.66], [4.29, 1.52, 18.11], [2.15, 2.7, 19.07], [5.01, -2.71, 19.55], [2.87, -1.53, 20.52], [2.86, 1.02, 20.94], [5.74, -1.79, 21.93], [5.7, 0.74, 22.35], [3.61, 1.92, 23.33], [5.76, 5.89, 2.46], [7.86, 4.72, 3.43], [7.89, 2.18, 3.86], [5.01, 4.99, 4.85], [5.03, 2.45, 5.27], [7.17, 1.27, 6.24], [4.31, 6.68, 6.71], [6.45, 5.5, 7.66], [6.45, 2.95, 8.1], [3.59, 5.76, 9.06], [3.58, 3.21, 9.61], [5.66, 2.06, 10.51], [7.88, 3.48, 10.91], [5.05, 6.25, 11.66], [6.94, 2.55, 12.88], [4.7, 3.74, 13.02], [5.02, 6.25, 14.12], [7.87, 3.47, 14.88], [5.64, 2.05, 15.28], [3.56, 3.2, 16.2], [3.57, 5.75, 16.73], [6.44, 2.94, 17.68], [6.44, 5.49, 18.13], [4.29, 6.68, 19.08], [7.16, 1.26, 19.55], [5.02, 2.44, 20.52], [5.0, 4.99, 20.94], [7.88, 2.18, 21.93], [7.85, 4.71, 22.36], [5.76, 5.89, 23.33], [7.91, 9.87, 2.46], [10.01, 8.69, 3.44], [10.04, 6.16, 3.86], [7.16, 8.97, 4.84], [7.18, 6.42, 5.27], [9.32, 5.24, 6.23], [6.46, 10.65, 6.7], [8.61, 9.47, 7.67], [8.62, 6.93, 8.1], [5.75, 9.73, 9.07], [5.78, 7.2, 9.49], [7.86, 6.02, 10.46], [10.14, 7.4, 10.92], [7.25, 10.23, 11.68], [9.01, 6.52, 12.89], [6.85, 7.8, 12.92], [7.23, 10.22, 14.11], [10.14, 7.38, 14.85], [7.85, 6.01, 15.33], [5.76, 7.2, 16.3], [5.73, 9.72, 16.72], [8.61, 6.92, 17.69], [8.59, 9.46, 18.12], [6.45, 10.65, 19.09], [9.31, 5.24, 19.56], [7.17, 6.42, 20.52], [7.16, 8.96, 20.95], [10.03, 6.16, 21.93], [10.0, 8.69, 22.35], [7.91, 9.87, 23.33], [2.45, 2.67, 12.84]], "top_of_the_easiest_route_A": [[2.23, -1.09, 0.0], [6.46, -0.9, 1.56], [6.46, -0.9, 24.23], [4.38, 2.89, 0.0], [8.61, 3.08, 1.56], [8.61, 3.08, 24.23], [6.52, 6.86, 0.0], [10.75, 7.05, 1.56], [10.75, 7.05, 24.23], [2.42, 1.41, 0.0], [4.62, 0.12, 0.0], [4.27, -2.28, 1.23], [1.44, 0.48, 1.99], [1.44, 0.48, 23.8], [4.27, -2.28, 24.56], [4.56, 5.38, 0.0], [6.77, 4.1, 0.0], [6.42, 1.69, 1.23], [3.59, 4.45, 1.99], [3.59, 4.45, 23.8], [6.42, 1.69, 24.56], [6.71, 9.36, 0.0], [8.92, 8.07, 0.0], [8.56, 5.66, 1.23], [5.74, 8.43, 1.99], [5.74, 8.43, 23.8], [8.56, 5.66, 24.56], [3.56, -0.66, 2.94], [0.7, -0.4, 4.33], [4.98, -0.14, 5.75], [2.1, 0.11, 7.14], [6.38, 0.37, 8.56], [3.52, 0.61, 9.97], [0.55, 0.84, 11.24], [5.03, 1.11, 12.9], [-0.57, -0.08, 14.59], [3.69, 0.66, 15.85], [6.5, 0.42, 17.21], [2.2, 0.14, 18.65], [5.06, -0.12, 20.04], [0.75, -0.39, 21.46], [3.59, -0.64, 22.85], [5.7, 3.31, 2.94], [2.84, 3.57, 4.33], [7.12, 3.83, 5.74], [4.24, 4.08, 7.14], [8.52, 4.34, 8.53], [5.65, 4.61, 9.94], [2.78, 4.82, 11.34], [7.02, 5.14, 12.78], [2.92, 4.87, 14.42], [5.8, 4.65, 15.84], [8.67, 4.39, 17.24], [4.35, 4.12, 18.65], [7.21, 3.86, 20.03], [2.89, 3.59, 21.46], [5.74, 3.33, 22.84], [7.85, 7.29, 2.94], [4.99, 7.54, 4.33], [9.27, 7.8, 5.74], [6.39, 8.06, 7.14], [10.68, 8.31, 8.56], [7.82, 8.57, 9.96], [4.94, 8.85, 11.33], [9.26, 8.88, 12.92], [5.13, 8.84, 14.42], [7.98, 8.57, 15.9], [10.82, 8.33, 17.22], [6.49, 8.09, 18.65], [9.35, 7.83, 20.04], [5.04, 7.56, 21.46], [7.88, 7.3, 22.85], [3.6, 1.92, 2.45], [5.69, 0.73, 3.43], [5.72, -1.8, 3.85], [2.83, 1.01, 4.83], [2.84, -1.54, 5.25], [4.97, -2.72, 6.22], [2.11, 2.69, 6.68], [4.24, 1.5, 7.65], [4.25, -1.04, 8.08], [1.37, 1.76, 9.02], [1.39, -0.78, 9.46], [3.5, -1.97, 10.48], [5.68, -0.5, 10.94], [4.5, -1.32, 12.89], [2.79, 2.2, 11.7], [3.11, 2.32, 14.11], [5.84, -0.48, 14.79], [3.6, -1.88, 15.31], [1.53, -0.68, 16.22], [1.54, 1.78, 16.78], [4.37, -1.01, 17.7], [4.35, 1.55, 18.16], [2.2, 2.72, 19.1], [5.06, -2.7, 19.58], [2.91, -1.52, 20.54], [2.89, 1.02, 20.96], [5.76, -1.78, 21.94], [5.73, 0.75, 22.36], [3.63, 1.92, 23.34], [5.75, 5.89, 2.45], [7.83, 4.71, 3.42], [7.86, 2.18, 3.85], [4.97, 4.98, 4.84], [4.99, 2.44, 5.26], [7.12, 1.25, 6.22], [4.25, 6.67, 6.69], [6.38, 5.48, 7.64], [6.39, 2.94, 8.08], [3.5, 5.74, 9.07], [3.53, 3.2, 9.49], [5.64, 2.04, 10.48], [4.92, 6.24, 11.66], [7.77, 3.47, 10.9], [4.71, 3.81, 12.75], [5.12, 6.29, 14.11], [6.97, 2.7, 13.09], [5.87, 2.1, 15.33], [3.69, 3.26, 16.3], [3.64, 5.78, 16.71], [6.51, 2.98, 17.69], [6.48, 5.52, 18.13], [4.34, 6.7, 19.1], [7.2, 1.28, 19.56], [5.06, 2.46, 20.53], [5.04, 5.0, 20.96], [7.91, 2.19, 21.94], [7.87, 4.72, 22.36], [5.77, 5.9, 23.34], [7.9, 9.86, 2.45], [9.98, 8.68, 3.42], [10.01, 6.15, 3.85], [7.12, 8.95, 4.83], [7.14, 6.41, 5.26], [9.26, 5.23, 6.22], [6.4, 10.64, 6.68], [8.54, 9.45, 7.64], [8.54, 6.91, 8.08], [5.66, 9.72, 9.05], [5.68, 7.19, 9.48], [7.77, 6.02, 10.46], [9.92, 7.37, 10.94], [7.18, 10.25, 11.66], [9.44, 6.08, 13.27], [6.89, 7.76, 12.66], [7.4, 10.05, 14.07], [10.09, 7.56, 14.93], [7.81, 6.09, 15.36], [5.8, 7.23, 16.3], [5.78, 9.8, 16.66], [8.66, 6.92, 17.74], [8.63, 9.49, 18.14], [6.5, 10.66, 19.09], [9.36, 5.25, 19.59], [7.2, 6.44, 20.53], [7.18, 8.98, 20.96], [10.06, 6.16, 21.94], [10.02, 8.69, 22.36], [7.92, 9.87, 23.35], [2.24, 0.24, 13.21]]}, "notes_on_the_results": {"doubts": ["For Ru in place of Si, with one Si vacancy, at the boundary: its route along [1-20] passes a form with an atom on another element's site, and such routes weren't sought systematically.", "For Ru in place of Si, with one Si vacancy, at the boundary: its route along [21-5] passes a form with an atom on another element's site, and such routes weren't sought systematically."]}, "run_times": ["search for forms and paths on the learned potential PET-MAD (161 atoms): 2,793 s on 16 vCPUs (Intel Xeon).", "r²SCAN relaxations of forms, paths and saddles in the DFT code, 15 runs (161 atoms): 9 to 108 s each on one H100.", "force constants on the learned potential PET-MAD, from which DFT's optimiser starts, 9 runs (161 atoms): 42 to 207 s each on 8 vCPUs (AMD EPYC, Intel Xeon).", "search for forms and paths on the learned potential PET-MAD, 16 runs (80 to 161 atoms): 2 to 1,881 s each on 8 vCPUs (AMD EPYC, Intel Xeon).", "r²SCAN single point, with a search for lower electronic states, in the DFT code, 9 runs (161 to 432 atoms): 39 to 109 s each on one H100.", "PBEsol stresses of the perfect crystal, for its lattice, in the DFT code (3 atoms): 20 s on 16 vCPUs (AMD EPYC).", "PBEsol single point, with a search for lower electronic states, in the DFT code, 6 runs (161 to 432 atoms): 17 to 31 s each on one H100.", "RPBE stresses of the perfect crystal, for its lattice, in the DFT code (3 atoms): 19 s on 16 vCPUs (AMD EPYC).", "RPBE single point, with a search for lower electronic states, in the DFT code, 6 runs (161 to 432 atoms): 18 to 33 s each on one H100.", "r²SCAN single point, with a search for lower electronic states, in the DFT code (162 atoms): 27 s on one H200.", "r²SCAN relaxations of forms, paths and saddles in the DFT code, 4 runs (80 atoms): 211 to 355 s each on 8 vCPUs (AMD EPYC 9755).", "r²SCAN single point, with a search for lower electronic states, in the DFT code, 6 runs (80 to 81 atoms): 231 to 583 s each on 8 vCPUs (AMD EPYC, AMD EPYC 9755).", "PBEsol single point, with a search for lower electronic states, in the DFT code, 5 runs (80 to 81 atoms): 129 to 172 s each on 8 vCPUs (AMD EPYC, AMD EPYC 9755).", "RPBE single point, with a search for lower electronic states, in the DFT code, 5 runs (80 to 81 atoms): 97 to 184 s each on 8 vCPUs (AMD EPYC, AMD EPYC 9755).", "r²SCAN relaxation (80 atoms): 52 s on 8 vCPUs (AMD EPYC 9755).", "rev-vdW-DF2 stresses of the perfect crystal, for its lattice, in the DFT code (3 atoms): 36 s on 16 vCPUs (Intel Xeon).", "rev-vdW-DF2 single point, with a search for lower electronic states, in the DFT code, 2 runs (80 to 81 atoms): 126 to 173 s each on 8 vCPUs (AMD EPYC, AMD EPYC 9755).", "r²SCAN relaxation (431 atoms): 19 s on one H100.", "rev-vdW-DF2 single point, with a search for lower electronic states, in the DFT code, 2 runs (431 to 432 atoms): 33 to 35 s each on one H100."]}